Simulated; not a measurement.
{"formula": "Ti7SiN8", "space_group": "Fm-3m", "property": "surface energy and work function", "of": {"face": "(1 1 1)", "terminations": ["N, with N (out of 3 N) at 0.09 Å and Ti3Si at 1.21 Å beneath it as cut", "2 N (out of 3 N), with 4 Ti at 1.30 Å beneath it as cut"]}, "method": {"name": "r²SCAN on a slab", "program": "dft", "known_error": "In our r²SCAN tests, work functions were 0.2 eV too low on average and up to 0.7 (37 faces of 16 crystals), and five elements' mean surface energies within 21% of measurement; compounds' are untested."}, "notes": ["The surface stress is rough: in our test on one face of a metal, it went from 0.8 to 1.9 N/m with the mesh and the thickness.", "The cut isn't flat, but goes round some atoms.", "The cut breaks 32.7 Ti–N (2.10 to 2.26 Å), 29.4 Ti–Ti (2.97 Å), 9.8 Ti–Si (2.97 Å) and 6.5 Si–N (1.94 Å) bonds per nm², for the two new faces together.", "The slab's two sides differ, so its energy and stress are their means, and any pair of numbers is in the order of the terminations.", "The slab is bare and stoichiometric. A learned potential (PET-OMat) chose its cut and starting positions, from which r²SCAN relaxed it, with its middle held. A reconstruction may have been missed, and no other thickness was tried."], "caution": "Some of these results are doubtful; see the notes after them.", "values": {"mean_surface_energy_J_per_m2": 2.54, "work_function_eV": [4.83, 5.03], "mean_tensile_surface_stress_averaged_over_directions_N_per_m": 0.2, "outer_atoms_move_out_from_slab_middle_A": [{"N": -0.23}, {"N": -0.32}]}, "structure": {"cell": {"a": 8.403}, "sites": [["Ti", "4a", 0, 0, 0], ["Ti", "24d", 0, 0.25, 0.25], ["Si", "4b", 0.5, 0.5, 0.5], ["N", "8c", 0.25, 0.25, 0.25], ["N", "24e", 0.2688, 0, 0]], "relaxed_in": "r²SCAN", "starting_structure": "an ordered model of a disordered alloy, made by putting other elements into a structure from the Materials Project or the Crystallography Open Database and relaxing it with the learned potential PET-OMat", "slab": {"atoms": 48, "thickness_A": 14.6, "surface_cell": {"a": 5.94, "b": 5.94, "gamma": 120.0}}}, "ground_state": {"method": "r²SCAN", "program": "dft", "energy_above_hull_meV_per_atom": 175, "magnetic_order": "none"}, "notes_on_the_results": {"notes": ["Relaxing moves Si atoms by up to 1.0 Å, so the values are of a face that has rearranged, and may no longer end as it was cut.", "Another cut of this face gives 2.56 J/m², as the mean of its two sides."]}, "run_times": {"this_property": ["The learned potential PET-OMat, first guess at the structure, which DFT may not use (16 atoms): 8 s on 4 vCPUs (Intel Xeon).", "The learned potential PET-OMat, screening and relaxations of candidate slabs, 3 runs (at most 112 atoms): from 47 s (1 face) to 1.8 min (7 faces) on 16 vCPUs, summing to 3.6 min.", "r²SCAN relaxation in a fixed cell, 5 runs (cell with vacuum): from 24 s (48 atoms, 49 k-points, 5 steps) to 4.9 min (80 atoms, 28 k-points, 8 steps) on 16 vCPUs (AMD EPYC), summing to 11 min.", "r²SCAN single point, 6 runs: from 20 s (16 atoms, 1,600 k-points) to 4.0 min (80 atoms, 60 k-points, cell with vacuum) on 16 vCPUs (AMD EPYC), summing to 10 min.", "r²SCAN single point, 2 runs (16 atoms): 58 s (1,400 k-points) and 1.9 min (1,560 k-points) on 4 vCPUs (AMD EPYC).", "Together these used 6.8 vCPU-hours.", "These runs were for 5 cuts of its faces together."]}}